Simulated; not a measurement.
{"film": "amorphous In–Ga–Zn oxide (In:Ga:Zn = 2:1:1)", "defect": "one F in place of an O", "series": "F atoms in place of O in amorphous In–Ga–Zn oxide (In:Ga:Zn = 2:1:1), from site to site", "method": "Plane-wave PAW DFT in our DFT code, at the one k-point (¼, ¼, ¼) and at the film's own fixed lattice. r²SCAN found the structures, with the middle of a smooth cutoff at 330 eV in the searches and then at 540 eV. HSE06, DD-PBE0 and HISS are single points at those structures, at 510 eV. DD-PBE0 has 1/ε∞ = 0.267 of exact exchange, by the film's calculated ε∞, and HISS is a double range-separated hybrid. An even number of electrons was relaxed without spin, and then tested for a lower magnetic state in r²SCAN, but not in the hybrids. \"HSE06, relaxed\" is no single point, but has each structure converged again in HSE06. At each charge DFT relaxed starting structures about the site. Where a first round of those gave a form of the wanted sort, with an even number of electrons, a learned potential proposed more. The lowest form of that sort was taken, which needn't be the lowest in the cell. Where hops were searched, it then settled, step by step, into any lower minimum that it reaches with its charge kept, either over less than 0.2 eV or, if that minimum is no hop away, by a way no higher than its lowest hop. The film wasn't annealed about it. At +1 it's the ion F⁻ at the chosen O's site, or within 2.5 Å of it. At −1, r²SCAN searched for a form that traps two further electrons on metals, of which one lies within 4.2 Å of that site or of the ion. Where there is none, or the level (+1/−1) lies over the conduction edge, it's a shallow donor as far as this search shows, and any such trap is at most metastable. Its starts had the ion at or beside its site, so that form and level are for an ion that has had no time to diffuse away. Parting into a neutral vacancy and a distant ion is often lower, and is estimated apart, where both were calculated. That adds the vacancy's formation energy to that of the added ion that is its cell's lowest in r²SCAN, with no interaction or barrier. Charge 0 wasn't searched, since all three traps of one electron that we tested gave it to the band in a larger cell. A formation energy has the Fermi level at the same method's conduction edge, counts F from ½F₂ and O from ½O₂ at rest, and has Kumagai and Oba's correction for a charge's images. A level (q/q′) is the Fermi level at which those charges' lowest forms tie. Unless they say otherwise, levels are counted from the same method's conduction edge in the perfect cell, with its atoms at rest, so a positive one is in the band. The valence edge is that cell's highest filled level, and a level under it means that the holes would rather be in the band. Two charges' forms may lie at different places, and what is calculated from both then includes the energy of that move. The edges are from a 2×2×2 mesh through Γ. Electrons that spread over more than a quarter of the atoms are the band's, and give no value. Atoms' charges and spins, lengths and harmonic wavenumbers are r²SCAN's, the last with all but the defect's own atoms held. A free energy adds the ideal gases, those atoms' modes and an O₂'s spin states, less the chosen O's three modes for each O of the film that those atoms include or replace, and no other change in the film's vibrations or edges. To see whether the glass itself had relaxed, each of r²SCAN's forms was undone and relaxed, which can miss a gain. A form one hop away wasn't, and may include one. It's the end of a hop that was recorded, and others may end lower. In, Ga and Zn count as bonded to O, F or N within 2.65, 2.35 and 2.5 Å, and to Cl within 0.35 more. Two anions are bonded within 2.1 Å, or 2.3 with Cl. A metal's count of O leaves out an added O₂. Its bond to O is broken or made if it passes that length by 0.15 Å on both sides. Coordinates are in Å from the middle of the defect's anions, or from the O that has most of a lone hole, as are a form's distances to the chosen site and to other forms. The film's change leaves out any atom that is added or taken out, with its bonds.", "film's_making": "The film is modelled by 8 cubic, periodic and stoichiometric cells of 171 atoms, with no surface and no hydrogen of their own. A learned potential cooled each from a melt, at 10 K/ps from 1,900 to 700 K, at no pressure. r²SCAN relaxed the cells to zero pressure, though a cube keeps a shear stress of about 1 GPa, and aged them: it put a vacancy (neutral, and +2) or a proton at each O, or a hydride beside each metal atom, relaxed, undid that and relaxed again, and kept any form that was over 0.04 eV lower with no O–O or metal–metal bond. A wider search can still find lower ones. A sputtered or ALD film isn't made so, and its structure may differ.", "known_errors": "At 30 sites of ten such defects in three compositions, r²SCAN's search was repeated with up to twice the starts and other random shakes. Of their 55 forms, 51 kept their energy within 0.05 eV. The other four differed by 0.3 to 0.5 eV (20 to 35% of r²SCAN's mean gap), two each way, so a search can miss a lower form. The two that fell were among the five traps beside F or Cl, so the level (+1/−1) may well be too high, there by 0.15 eV. In cells four times as large, relaxed again in r²SCAN at the lower cutoff and with no new search, 55 formation energies moved by 0.13 eV, and 39 levels by 0.12 (root mean squares; both about 9% of that gap). Those of charged added O, of two holes and of two trapped electrons moved by up to 0.5. At the same structures, 16 r²SCAN levels differed in VASP by 0.04 eV, and 47 formation energies by 0.08 (root mean squares; 3 and 6% of that gap). From each method's conduction edge, 27 two-electron levels of added O, and of N, F or Cl in an O's place, lay on average 0.60 eV higher in r²SCAN than in the RPA with G₀W₀'s edge, and 0.42 higher in HSE06 (20 and 14% of G₀W₀'s gap). DD-PBE0's and HISS's differed from the RPA's by 2 and 4% of it (root mean squares).", "lab_check": "No energy or level of this defect in an amorphous film was compared with a measurement, so those and their trends with composition are unchecked. In crystals, the enthalpies of making ZnF₂ and GaF₃ from their metals' oxides and F₂, with O₂ given off, were compared with measured ones, at 298 K and with r²SCAN's harmonic modes. HSE06's were 2.5% off (0.05 eV for each F; a root mean square), within our bar of 0.2 eV, r²SCAN's and DD-PBE0's 3%, and HISS's 6%. In crystalline In₂O₃ and ZnO, r²SCAN's search found no form that traps further electrons. That agrees with measured films of In₂O₃ and (Mg,Zn)O, in which F is a shallow donor, though most of their F gives no carrier. HSE06's gap of amorphous InGaZnO₄ is 21% under measured ones, and DD-PBE0's and HISS's are 8 to 9% over.", "cell": {"atoms": "In36 Ga18 Zn18 O99", "side_Å": 13.0, "film's_density_g/cm³": 6.1}, "site": "cell 4, site 79 (In2Ga), an O that was chosen at random, apart from its cell's others", "that_O_in_the_perfect_film": {"its_metals_(and_how_many_O_each_has)": "Ga at 1.87 Å (4 O), In at 2.10 Å (5 O), In at 2.25 Å (6 O)", "Bader_charge_e": -1.3, "electron's_potential_energy_over_the_mean_at_O_eV": -0.12, "atoms_within_3.5_Å_of_it_xyz": "O 0.00 0.00 0.00; Ga 0.81 -0.37 -1.65; In -0.37 -1.46 1.46; In -0.85 1.87 0.91; Zn 2.44 0.52 0.81; O 0.06 0.96 -2.64; O 2.61 -0.19 -1.08; O 1.20 2.02 1.64; O -2.23 -1.91 0.41; O -0.52 0.23 2.93; O 1.81 -1.47 1.86; Zn -2.76 0.07 -1.15; O -2.74 1.37 0.29; O 0.99 -2.01 -2.46"}, "cell's_gap_eV": {"r²SCAN": 1.24, "HSE06": 2.34, "DD-PBE0": 3.2, "HISS": 3.27, "HSE06, relaxed": 2.38}, "calculated_static_permittivity_in_the_correction": 13.8, "charges": [{"charge": "+1", "starting_structures": "24", "it_is": "a fluoride ion", "its_anions": [{"atom": "F", "its_metals_(and_how_many_O_each_has)": "In at 2.14 Å (4 O), In at 2.25 Å (4 O)", "Bader_charge_e": -0.79}], "from_the_chosen_site_Å": 0.18, "film's_change": {"furthest_move": "Ga by 0.82 Å", "move_over_0.5_Å": "1 Ga", "bonds_made": "1 Ga–O"}, "atoms_within_3.5_Å_xyz": "F 0.00 0.00 0.00; In -0.35 -1.58 1.40; In -0.88 1.88 0.85; Zn 2.47 0.37 0.68; O 1.20 1.90 1.52; O -0.01 0.78 -2.66; Ga 1.30 -0.42 -2.46; O -0.48 0.10 2.84; O -2.11 -1.99 0.27; O 1.81 -1.57 1.69; O 2.66 -0.40 -1.17; O -2.70 1.25 0.20; Zn -2.76 0.01 -1.28", "its_own_atoms'_wavenumbers_cm⁻¹": [351, 263, 194], "formation_energy_eV": {"r²SCAN": -1.31, "HSE06": -1.17, "DD-PBE0": -0.82, "HISS": -0.88, "HSE06, relaxed": -1.11}, "of_which_the_images'_correction_in_r²SCAN_eV": 0.1, "to_add_for_a_free_energy_eV": {"against": "1 bar of F₂ and 0.2 bar of O₂", "100 °C": -0.06, "400 °C": -0.11}}, {"charge": "−1", "starting_structures": "44, of which 31 shared their charge with a band, or had no bond to hold it", "it_is": "a fluoride ion, with two electrons trapped near it", "its_anions": [{"atom": "F", "its_metals_(and_how_many_O_each_has)": "Ga at 1.94 Å (3 O), In at 2.14 Å (4 O)", "Bader_charge_e": -0.81}], "trapped_electrons": {"of_the_highest_filled_level": "In with 4 O has 25% (and gains 0.90 e), Zn with 4 O has 10% (and gains 0.19 e)", "closest_of_those_metals": "In–Zn at 2.76 Å, against 3.33 in the perfect film"}, "from_the_chosen_site_Å": 1.42, "film's_change": {"furthest_move": "O by 1.54 Å", "move_over_0.5_Å": "2 O, 1 In and 1 Ga", "bonds_broken": "1 In–O and 1 Zn–O", "bonds_made": "1 In–O and 1 Ga–O"}, "atoms_within_3.5_Å_xyz": "F 0.00 0.00 0.00; Ga 0.92 0.77 -1.52; In -0.58 -0.20 2.05; O 1.04 -0.84 -2.30; O -2.44 -0.50 0.95; O 2.48 1.01 -0.50; Zn -2.31 -1.50 -0.67; O 1.62 -0.22 2.35; O -0.18 2.13 -1.97; Zn -2.72 1.31 -0.41; Zn 2.28 1.68 1.41; O -2.55 -0.01 -1.94; O 0.80 -2.95 1.09; O -1.05 -2.62 -1.62; In -1.33 2.94 1.32; In 0.87 -3.23 -0.97", "its_own_atoms'_wavenumbers_cm⁻¹": [457, 206, 156], "trapped_electrons'_Kohn–Sham_level_from_the_conduction_edge_eV": {"r²SCAN": -0.2, "HSE06": -0.74, "DD-PBE0": -1.5, "HISS": -1.21, "HSE06, relaxed": -0.84}, "formation_energy_eV": {"r²SCAN": 0.89, "HSE06": 0.77, "DD-PBE0": 0.43, "HISS": 0.7, "HSE06, relaxed": 0.73}, "of_which_the_images'_correction_in_r²SCAN_eV": 0.05, "to_add_for_a_free_energy_eV": {"against": "1 bar of F₂ and 0.2 bar of O₂", "100 °C": -0.07}}], "between_the_charges'_forms_in_r²SCAN_Å": {"+1 and −1": 1.6}, "levels_from_the_conduction_edge_eV": {"(+1/−1)": {"r²SCAN": 1.1, "HSE06": 0.97, "DD-PBE0": 0.63, "HISS": 0.79, "HSE06, relaxed": 0.92}}, "stablest_of_these_charges_at_the_conduction_edge,_before_any_hop": {"r²SCAN": "+1", "HSE06": "+1", "DD-PBE0": "+1", "HISS": "+1", "HSE06, relaxed": "+1"}, "those_methods_agree_on_it": true, "formation_energy_of_this_site's_bare_vacancy,_before_any_settling_elsewhere,_by_charge_eV": {"+2": {"r²SCAN": 3.08, "HSE06": 3.19, "DD-PBE0": 3.95, "HISS": 4.2, "HSE06, relaxed": 3.28}, "0": {"r²SCAN": 3.67, "HSE06": 3.46, "DD-PBE0": 3.5, "HISS": 3.9, "HSE06, relaxed": 3.48}}, "energy_of_filling_it_from_½F₂,_with_electrons_at_the_conduction_edge_eV": {"from charge 0 to +1": {"r²SCAN": -4.98, "HSE06": -4.63, "DD-PBE0": -4.33, "HISS": -4.78, "HSE06, relaxed": -4.59}, "from charge +2 to +1": {"r²SCAN": -4.39, "HSE06": -4.36, "DD-PBE0": -4.77, "HISS": -5.08, "HSE06, relaxed": -4.39}}, "if_it_parts_into_that_vacancy_and_a_distant_ion": {"added_ions_compared_in_this_cell": 2, "formation_energy_of_the_lowest_at_−1_eV": {"r²SCAN": -3.12, "HSE06": -3.0, "DD-PBE0": -3.41, "HISS": -3.63, "HSE06, relaxed": -3.03}, "its_sum_with_the_neutral_vacancy's_eV": {"r²SCAN": 0.55, "HSE06": 0.46, "DD-PBE0": 0.1, "HISS": 0.26, "HSE06, relaxed": 0.45}, "that_sum_over_the_searched_form_at_−1_eV": {"r²SCAN": -0.35, "HSE06": -0.31, "DD-PBE0": -0.34, "HISS": -0.44, "HSE06, relaxed": -0.28}, "level_(+1/−1)_with_that_sum,_from_the_conduction_edge_eV": {"r²SCAN": 0.93, "HSE06": 0.81, "DD-PBE0": 0.46, "HISS": 0.57, "HSE06, relaxed": 0.78}}, "notes": ["At charge −1, in r²SCAN, the highest filled level lies over the conduction edge or within 0.3 eV of it, so in a larger cell the band may take its electrons.", "In r²SCAN, HSE06, DD-PBE0, HISS and relaxed HSE06 it's a shallow donor here, unless the ion can leave its site behind, and this form at −1 is at most metastable."], "note_on_the_runs": "A run of rough relaxations has up to four, with the time of all and the steps of the longest.", "run_times": ["rough r²SCAN relaxations of a search, in our DFT code, 29 runs (171 atoms): 109 to 2,267 s each on 4 vCPUs (AMD EPYC, Intel Xeon).", "relaxations with a learned potential, and not DFT (171 atoms): 6 s on one shared H100.", "r²SCAN relaxation and single point, in our DFT code, 2 runs (171 atoms): 185 to 506 s each on 8 vCPUs (AMD EPYC).", "single points in HSE06, DD-PBE0, HISS, with the search for lower states, in our DFT code, 2 runs (171 atoms): 47 to 51 s each on one H100.", "HSE06 relaxation and single point, in our DFT code, 2 runs (171 atoms): 26 s each on one H100.", "r²SCAN force constants by finite differences, in our DFT code, 3 runs (171 atoms): 299 to 814 s each on 8 vCPUs (AMD EPYC, Intel Xeon).", "the molecule F₂ in each method, with its modes, in our DFT code (2 atoms): 270 s on 8 vCPUs (AMD EPYC).", "the molecule O₂ in each method, in our DFT code (2 atoms): 291 s on 8 vCPUs (AMD EPYC).", "rough r²SCAN relaxations of a search, in our DFT code (171 atoms): 51 s on 8 vCPUs (AMD EPYC).", "r²SCAN relaxation and single point, in our DFT code (171 atoms): 14 s on one H200.", "single points in HSE06, DD-PBE0, HISS, with the search for lower states, in our DFT code (171 atoms): 39 s on one H200.", "HSE06 relaxation and single point, in our DFT code (171 atoms): 27 s on one H200.", "single points in r²SCAN, HSE06, DD-PBE0, HISS, with the search for lower states, in our DFT code (171 atoms): 123 s on one H200.", "single points in HSE06, with the search for lower states, in our DFT code (171 atoms): 37 s on one H200."]}